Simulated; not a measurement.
{"formula": "FeBAs2O6", "space_group": "C2/c", "property": "relaxed structure and formation energy", "method": {"name": "r²SCAN+U+rVV10 (U = 2.5 eV on Fe)", "program": "dft", "known_error": "On oxides and halides with a U in our tests, it missed measured formation enthalpies by 0.03 eV per atom and volumes by 2% on average. Its competing phases and elements may have used any of our builds. Put on one zero, their energies agreed within 0.13 meV per atom in nine of ten, but about one magnetic run in fifty ended in another state."}, "notes": ["A learned potential took the relaxation's first steps, and DFT finished it. No distortion of lower symmetry was looked for, except any that an order of spins or orbitals brings, so the crystal may be unstable against one.", "The hull is built from a list of measured and predicted phases of these elements, in the same method. Most of those were relaxed by a learned potential and then loosely by DFT, which in a few left the potential's cell as it was.", "The energies of the metals with a U, and of O₂, F₂ and Cl₂, each have a shift that is fitted to measured formation enthalpies.", "A label such as O1 counts that element's sites, in the structure's order.", "Our list of phases has no other structure of this formula, so none was compared.", "In our tests on oxides, the gap in r²SCAN with a U missed measured ones by 0.5 eV on average, and was about as often too wide as too narrow.", "r²SCAN+U+rVV10 can choose the wrong magnetic order, or give one to a crystal that really has none."], "structure": {"cell": {"a": 13.879, "b": 7.992, "c": 4.903, "beta": 110.89}, "sites": [["Fe", "4e", 0, 0.1146, 0.25], ["B", "4e", 0, 0.8013, 0.25], ["As", "8f", 0.1827, 0.3653, 0.1566], ["O", "8f", 0.0488, 0.2973, 0.0214], ["O", "8f", 0.0742, 0.0918, 0.6798], ["O", "8f", 0.1707, 0.4325, 0.492]], "relaxed_in": "r²SCAN+U+rVV10 (U = 2.5 eV on Fe)", "before_relaxation": {"source": "a calculated one from the Alexandria database", "space_group": "C2/c", "cell": {"a": 14.4, "b": 8.203, "c": 4.958, "beta": 110.09}, "sites": [["Fe", "4e", 0, 0.1103, 0.25], ["B", "4e", 0, 0.8018, 0.25], ["As", "8f", 0.1783, 0.3656, 0.1461], ["O", "8f", 0.0483, 0.2937, 0.0201], ["O", "8f", 0.0715, 0.0936, 0.6746], ["O", "8f", 0.1689, 0.432, 0.4858]]}}, "values": {"formation_energy_eV_per_atom": -1.625, "energy_above_hull_meV_per_atom": 139, "band_gap_eV": 2.27, "gap_is_direct": false, "least_direct_gap_eV": 2.32, "density_g_per_cm3": 4.09, "volume_Å3_per_atom": 12.7, "magnetic_order": "antiferromagnetic", "kind_of_order_is_decided_in_this_method": true, "net_moment_μB_per_formula_unit": 0.0, "dimensions_of_bonding": 2, "is_polar": false, "nearest_neighbours_Å": {"B–O": 1.47, "As–O": 1.79, "Fe–O": 2.0}, "neighbours": {"Fe": "6 O (2 at 2.00, 2 at 2.04 and 2 at 2.09 Å)", "B": "4 O (2 at 1.47 and 2 at 1.49 Å)", "As": "3 O (2 at 1.79 and 1 at 1.82 Å) [AsO₃ trigonal pyramid]", "O1": "1 B at 1.49 Å, 1 As at 1.82 Å (B–O–As 124°) and 1 Fe at 2.09 Å", "O2": "1 B at 1.47 Å and 2 Fe at 2.00 and 2.04 Å", "O3": "2 As at 1.79 Å (131° apart)"}, "shortest_distances_of_other_pairs_Å": {"Fe–Fe": 3.06}, "lowest_mixture_of_other_formulas": [{"formula": "As2O3", "space_group": "P2_1/c", "share_of_atoms": 0.5, "formation_energy_eV_per_atom": -1.331, "structure_is_from": "the Materials Project"}, {"formula": "FeBO3", "space_group": "R-3c", "share_of_atoms": 0.5, "formation_energy_eV_per_atom": -2.196, "structure_is_from": "the Materials Project"}], "energy_above_that_mixture_meV_per_atom": 139}, "notes_on_the_results": {"notes": ["Through its 6 O, Fe shares edges with 2 Fe and 3 B, and corners with 2 As. Through its 4 O, B shares edges with 3 Fe, and corners with 2 As. Through its 3 O, As shares corners with 1 Fe, 1 B and 2 As (As–O–As 131°).", "The strongest bonds, judged by their lengths, form layers, and the shortest contact between those is As–O at 3.20 Å.", "The formation energy is relative to Fe's fitted energy, α-rhombohedral B, grey As and O₂'s fitted energy.", "Occupations of the d shells' natural orbitals, out of 1 for each spin, with U = 2.5 eV on Fe: Fe, majority 1.00 × 2, 0.99 × 3 and minority 0.30, 0.27, 0.09, 0.08, 0.06.", "The band gap is indirect, from a point near k = (0.63, 0, −0.21) to the zone-boundary point k = (1, 0, 0). The least direct gap lies at a point near k = (0.74, 0, −0.12). Here k is in the reciprocal axes of the conventional cell."]}, "run_times": {"relaxation_and_ground_state": ["The learned potential PET-OMat, first guess at the structure, which DFT may not use (20 atoms): 10 s on 4 vCPUs (AMD EPYC).", "r²SCAN+U+rVV10 single point, 14 runs (spin-polarised): from 7 s (20 atoms, 45 k-points, light settings) to 19 s (40 atoms, 30 k-points, light settings) on 16 vCPUs (AMD EPYC), summing to 2.6 min.", "r²SCAN+U+rVV10 single point (20 atoms, 45 k-points, light settings): 11 s on 4 vCPUs (AMD EPYC).", "r²SCAN+U+rVV10 relaxation, 5 runs (20 atoms, spin-polarised): from 25 s (144 k-points, 2 steps) to 47 s (75 k-points, 13 steps) on 16 vCPUs (AMD EPYC), summing to 2.6 min.", "r²SCAN+U+rVV10 search for the lowest filling of the orbitals (20 atoms, 12 k-points, spin-polarised, light settings): 22 s on 4 vCPUs (AMD EPYC).", "r²SCAN+U+rVV10 single point with band energies, 3 runs (20 atoms, 144 k-points, spin-polarised): from 29 s (bands at 25 k-points) to 47 s (bands at 87 k-points) on 16 vCPUs (AMD EPYC), summing to 1.8 min.", "Together these used 1.9 vCPU-hours."]}}